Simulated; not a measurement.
{"property": "capture of carriers at a defect's level", "host": "Hf₀.₅Zr₀.₅O₂ in hafnia's polar orthorhombic form, with Hf and Zr in alternate (001) planes", "formula": "HfZrO4", "space_group": "Pc", "defect": "Si on a site of Hf next to Ta on a site of Hf", "symbol": "Si_Hf–Ta_Hf", "level": "(-1/-2)", "series": ["Capture at the levels of Si_Hf–Ta_Hf in Hf₀.₅Zr₀.₅O₂ in hafnia's polar orthorhombic form, with Hf and Zr in alternate (001) planes", "Capture at the (-1/-2) level of Si_Hf in Hf₀.₅Zr₀.₅O₂ in hafnia's polar orthorhombic form, with Hf and Zr in alternate (001) planes, alone and with a neighbouring defect", "Capture at the (-1/-2) level of Ta_Hf in Hf₀.₅Zr₀.₅O₂ in hafnia's polar orthorhombic form, with Hf and Zr in alternate (001) planes, alone and with a neighbouring defect"], "method": "Every value is calculated by DFT, and not measured, in our plane-wave PAW DFT code. Each is under its method's name: the screened hybrid HSE06; DD-r²SCAN, which is r²SCAN with a share of 1/ε∞ = 0.205 of unscreened exact exchange; the middle-range hybrid HISS; or plain r²SCAN, whose gap is too narrow. The cell has 144 sites, on r²SCAN's lattice, with one mean-value k-point and smooth cutoffs centred on 510 eV (HSE06 and HISS) and 540 eV (DD-r²SCAN and r²SCAN). Each charge's start came from a search of many sites, shapes and spins in r²SCAN and HSE06, on an earlier build. HSE06 relaxed those starts. To find two states that a downhill path joins, one charge's structure is then given the other charge and relaxed. Each method relaxed both states at those spins, and followed each along the line through the minima, with closed shells kept unpolarised. Lower electronic states were searched for at both minima's structures, and not at the other points. The points take a looser SCF tolerance than the default, which moved a test's energy by under 0.2 meV. Where the carrier leaves its orbital on the defect, the difference of the two curves is extended as a straight line. Levels have Kumagai and Oba's correction (Phys. Rev. B 89, 195205), and count from that method's own band edges. The ions beyond the cell are added, as a second vibration that a point charge displaces, to the relaxation energies, Huang–Rhys factors, light, barriers and cross-sections. Cross-sections follow Alkauskas, Yan and Van de Walle (Phys. Rev. B 90, 075202), on each method's anharmonic curves. All take HSE06's electron–phonon coupling with the bands within 26 meV of the edge, uncorrected for the cell's charge, and a point charge's Sommerfeld factor at HSE06's harmonic mean mass. That analysis is by our own code. There is no spin–orbit coupling, dispersion term, vibrational entropy or narrowing of the gap by vibrations.", "lab_check": {"result": "This kind missed most of the marks that were set before it was compared with measurements. Only its levels passed. The figures are HSE06's, mostly for Si, Ge and GaN, and no gate oxide or silicon nitride was checked.", "levels": "Passed in HSE06 and DD-r²SCAN, and missed in the other two. 55 of 57 were found, and missed by 0.13 eV on average (10% of the gap), and by up to 0.67. DD-r²SCAN's missed by 0.13, HISS's by 0.18 and r²SCAN's by 0.28. Differences within a host missed by 0.14 eV, which is 90% of their mean size, though those over 0.2 eV had the right sign in 93% of pairs. The only three in oxides (Ga₂O₃ and ZnO) were all about 0.4 eV too shallow (34 to 71% of their depth). HSE06's gaps of GaN and AlN are 8% too narrow, and the other hybrids' 5 to 16% too wide. Oxides' gaps may be further off.", "relaxation_energies": "Missed. 20 were too large by 0.17 eV on average (53% of the measured mean), as an offset and not a factor, and the other hybrids' were larger still. In GaN about 0.07 eV of that comes from how the measured ones are defined. Changes within a host were good to 28%, and those over 0.1 eV had the right sign in 96% of pairs. Ten phonon energies were 37% too low, largely as they leave out the ions beyond the cell.", "light": "Missed. All 16 energies were too low, by 0.45 eV on average (17%; DD-r²SCAN's missed by 12% and HISS's by 11%) and by up to 1.3 in ZnO, though changes over 0.2 eV within a host all had the right sign. Ten widths in GaN were within 11% on average, but their order was unreliable.", "cross_sections": "Missed badly. 30 of 44 got a value. The 16 that release under three times their relaxation energy were off by a median factor of 10, and by up to 10⁵. The other 14 were off by a median factor of about 6,000, and by up to 10¹⁰ or more, nearly all too low, as were all 7 at attractive centres.", "barriers": "Missed. The cross-sections' own had a value for only 11, which missed by 0.02 eV on average, or as much as their size. Of the 16 classical barriers on the curves, 8 were under 0.1 eV, and the rest were 0.12 to 2.3 eV. So a high barrier or a small cross-section here doesn't show that the real capture is slow."}, "known_error": "A random sample, of 69 levels of 25 defects, was repeated in HSE06 in a cell about twice as large, at one k-point. In gaps over 2 eV the levels moved by 0.3% of the gap on average, the relaxation energies by 1.5% of their mean and the barriers by 5% of theirs. In narrower gaps those were 1.3%, 7% and 27%, the last mostly in a few cases. Cross-sections typically moved under twofold, but at worst by over 10⁵ (in Ge). By the later, fuller set of those repeats, about one in nine distances between the minima, and one in seven Huang–Rhys factors, moved by 10% or more. Searching 26 crossings in all coordinates changed their barriers by about 20% of their mean, and lowered 5 by over 0.1 eV. In a small cell, VASP's HSE06 repeated 172 sums of the two relaxation energies to 0.3% of their mean in the wider gaps, and to 0.5% in the narrower. In one more it ended in another electronic state, and was 55% higher. A barrier that rests on an extended curve is rough. Searching 61 defects again, with three times the random moves, found a lower state at 7 of their 183 stable charges (4%).", "definitions": "Q is the mass-weighted distance along the straight line from the higher charge's minimum (x = 0) to the lower's (x = 1). A charge's relaxation energy is its energy at the other's structure above its own minimum. Its phonon energy is from the cell's curvature along Q about that minimum, and its Huang–Rhys factor counts the phonons in its relaxation. A barrier on the curves is the least classical energy at which the two states meet, with the carrier at its band's edge. Tunnelling or a crossing off the line can make a real activation energy far lower, and a repulsive centre's field adds to it. Marcus's is (released − λ)²/4λ, for the mean relaxation energy λ, where the two are within twofold. A capture is inverted if it releases more than the final charge's relaxation energy. Light's energies are vertical ones, between the level and that band's edge. They're given where they lie in the gap and both charges keep the carrier on the defect, and don't show that it glows. A width is at half height, for a Gaussian. It takes one vibration along the line for all those in the cell, and so is narrower than they would give wherever soft and stiff ones both take part. A cross-section is for direct capture by many phonons alone, into one final structure, and is the coefficient over √(3kT/m), with the density-of-states mass. It leaves out capture through excited or hydrogen-like states, other vibrations, Auger capture and light, so a real one can be far larger. The carrier is taken to be in its band, though many oxides trap holes by themselves. A host's atom between the sites, with an empty site beside it, has sometimes just swung aside by about 1 Å, with its bonds whole. A small v is a vacancy.", "notes_with_values_in_HSE06_unless_they_name_another_method": ["In this host HSE06 traps a hole with no defect, about 0.35 eV from its band's edge. So a defect binds one only by as much as its level is deeper than that."], "band_gap_eV": {"HSE06": 5.62, "DD-r²SCAN": 6.33, "HISS": 6.49, "r²SCAN": 4.47}, "level_above_valence_band_eV": {"HSE06": 5.13, "DD-r²SCAN": 5.48, "HISS": 5.7, "r²SCAN": 4.36}, "distance_between_the_minima_u½Å": {"HSE06": 1.41, "DD-r²SCAN": 1.44, "HISS": 1.45, "r²SCAN": 1.32}, "longest_move_of_an_atom_Å": {"HSE06": 0.14, "DD-r²SCAN": 0.14, "HISS": 0.14, "r²SCAN": 0.13}, "part_of_each_relaxation_energy_from_ions_beyond_the_cell_eV": 0.29, "states": [{"charge": -1, "net_spin_μB": 0, "structure_in_HSE06": "One Si lies 0.50 Å from a 7-fold site of Hf, with 3 O at 1.73 to 1.80 Å. One Ta lies on a 7-fold site of Hf, with 7 O at 1.92 to 2.19 Å. Those two atoms are 3.76 Å apart.", "relaxation_energy_eV": {"HSE06": 0.84, "DD-r²SCAN": 0.89, "HISS": 0.97, "r²SCAN": 0.67}, "phonon_energy_meV": {"HSE06": 49, "DD-r²SCAN": 50, "HISS": 53, "r²SCAN": 43}, "Huang_Rhys_factor": {"HSE06": 15.0, "DD-r²SCAN": 16.0, "HISS": 16.0, "r²SCAN": 12.0}}, {"charge": -2, "net_spin_μB": 1, "structure_in_HSE06": "One Si lies 0.50 Å from a 7-fold site of Hf, with 3 O at 1.74 to 1.80 Å. One Ta lies on a 7-fold site of Hf, with 7 O at 1.98 to 2.20 Å. Those two atoms are 3.78 Å apart.", "relaxation_is_a_rough_one_from_an_extended_curve_in": "r²SCAN", "relaxation_energy_eV": {"HSE06": 0.73, "DD-r²SCAN": 0.81, "HISS": 0.92, "r²SCAN": 0.56}, "phonon_energy_meV": {"HSE06": 46, "DD-r²SCAN": 48, "HISS": 51, "r²SCAN": 39}, "Huang_Rhys_factor": {"HSE06": 13.0, "DD-r²SCAN": 14.0, "HISS": 16.0, "r²SCAN": 10.0}}], "electron_capture": {"reaction": "Si_Hf–Ta_Hf(-1) + e⁻ → Si_Hf–Ta_Hf(-2)", "centre": "repulsive", "energy_released_eV": {"HSE06": 0.49, "DD-r²SCAN": 0.85, "HISS": 0.79, "r²SCAN": 0.11}, "barrier_rests_on_an_extended_curve_in": "DD-r²SCAN", "barrier_on_the_curves_eV": {"HSE06": 0.02, "DD-r²SCAN": 0.0, "HISS": 0.0}, "Marcus's_barrier_eV": {"HSE06": 0.03, "DD-r²SCAN": 0.0, "HISS": 0.01, "r²SCAN": 0.1}, "absorbed_light_that_frees_the_carrier_eV": {"HSE06": 1.32, "DD-r²SCAN": 1.74, "HISS": 1.77, "r²SCAN": 0.78}, "direct_multiphonon_cross_section_at_300_K_cm²": {"HSE06": 2e-16, "DD-r²SCAN": 4.4e-16, "HISS": 3.3e-16, "r²SCAN": 9.6e-18}, "its_range_among_the_hybrids_in_decades": 0.3, "in_HSE06": {"coupling_eV_per_u½Å": 0.066, "coupling_taken_at": "Si_Hf–Ta_Hf(-2)", "Sommerfeld_factor_at_300_K": 0.015, "coefficient_at_300_K_cm³_per_s": 1.7e-09, "cross_section_cm²": {"150 K": 6.1e-17, "450 K": 3.2e-16}, "its_activation_energy_near_300_K_eV": 0.04}}, "hole_capture": {"reaction": "Si_Hf–Ta_Hf(-2) + h⁺ → Si_Hf–Ta_Hf(-1)", "centre": "attractive", "energy_released_eV": {"HSE06": 5.13, "DD-r²SCAN": 5.48, "HISS": 5.7, "r²SCAN": 4.36}, "barrier_rests_on_an_extended_curve_in": "HSE06, DD-r²SCAN, HISS and r²SCAN", "barrier_on_the_curves_eV": {"HSE06": "over 2.5", "DD-r²SCAN": "over 2.5", "HISS": "over 2.5", "r²SCAN": "over 2.5"}, "Marcus's_barrier_eV": {"HSE06": "over 2.5", "DD-r²SCAN": "over 2.5", "HISS": "over 2.5", "r²SCAN": "over 2.5"}, "emitted_light_eV": {"HSE06": 4.3, "DD-r²SCAN": 4.59, "HISS": 4.73, "r²SCAN": 3.69}, "its_width_at_0_K_eV": {"HSE06": 0.53, "DD-r²SCAN": 0.55, "HISS": 0.57, "r²SCAN": 0.48}, "absorbed_light_that_frees_the_carrier_eV": {"DD-r²SCAN": 6.29}, "doubts_on_the_cross_section": "In HSE06 the capture releases over three times its relaxation energy, where one vibration gives far too little, and other routes usually take over. An attractive centre often captures much faster through its hydrogen-like states.", "direct_multiphonon_cross_section_at_300_K_cm²": {"HSE06": "under 1e-24", "DD-r²SCAN": "under 1e-24", "HISS": "under 1e-24", "r²SCAN": "under 1e-24"}, "in_HSE06": {"coupling_eV_per_u½Å": 0.029, "coupling_taken_at": "Si_Hf–Ta_Hf(-1)", "Sommerfeld_factor_at_300_K": 18.0}}, "agreement_between_methods": {"the_level_lies": {"in the gap's upper half": "HSE06, DD-r²SCAN, HISS and r²SCAN"}, "the_lower_barrier_on_the_curves_is": {"the electron's": "HSE06, DD-r²SCAN, HISS and r²SCAN"}, "the_electron's_capture_is": {"not inverted": "HSE06, HISS and r²SCAN", "inverted": "DD-r²SCAN"}, "the_hole's_capture_is": {"inverted": "HSE06, DD-r²SCAN, HISS and r²SCAN"}, "range_of_λ_among_the_hybrids_as_percent_of_its_mean": 19}, "atoms_in_HSE06": {"orbital_that_takes_the_carrier": "By Löwdin's projections at x = 0.5 and one k-point, which can make like atoms differ, it has 58% on Ta1 (mostly d), and 3% on the half of the atoms that is furthest from the defect.", "bonds_and_near_distances_that_change_most_Å_from_-1_to_-2": ["Zr5–O5 2.307 → 2.163", "Zr4–O6 2.244 → 2.134", "O6–Ta1 1.995 → 2.088", "O5–Ta1 1.973 → 2.063", "O8–Ta1 2.132 → 2.190", "O4–Ta1 1.925 → 1.982"], "columns": "atom | place at x = 0, in Å from the defect's middle | move to x = 1, in Å | moments at x = 0 and 1, in μB | Bader charges likewise", "nearest_atoms": ["Si1 | -1.25 1.41 -0.03 | -0.01 0.01 0.00 | 0.00 0.00 | 1.91 1.87", "Ta1 | 1.25 -1.41 0.03 | 0.01 0.01 0.03 | 0.00 0.65 | 3.07 2.71", "O1 | -2.20 2.75 -0.58 | 0.00 0.02 0.00 | 0.00 0.00 | -1.53 -1.53", "O2 | 0.32 1.98 -0.67 | -0.01 0.02 -0.01 | 0.00 0.01 | -1.52 -1.52", "O3 | -0.89 1.96 1.64 | 0.01 0.02 0.00 | 0.00 0.00 | -1.51 -1.51", "O4 | 0.06 -0.84 -1.37 | -0.01 0.01 -0.03 | 0.00 0.01 | -1.31 -1.34", "O5 | -0.03 -0.56 1.28 | -0.06 -0.04 0.12 | 0.00 0.03 | -1.30 -1.33", "O6 | 0.44 -3.16 -0.47 | -0.06 -0.03 -0.07 | 0.00 0.02 | -1.34 -1.36", "O7 | 2.94 -2.39 -0.66 | 0.00 -0.02 -0.05 | 0.00 0.02 | -1.37 -1.37", "O8 | 2.33 -0.01 -1.16 | 0.04 0.03 -0.03 | 0.00 0.02 | -1.36 -1.38", "O9 | 1.78 -2.45 1.83 | 0.00 0.00 0.01 | 0.00 0.01 | -1.35 -1.36", "O10 | 2.49 -0.11 1.28 | -0.01 0.04 0.04 | 0.00 0.02 | -1.37 -1.38", "O11 | -2.96 -0.12 1.39 | -0.01 0.00 0.01 | 0.00 0.00 | -1.33 -1.33", "Zr1 | 0.87 0.91 -2.46 | 0.00 -0.03 0.02 | 0.00 0.02 | 2.74 2.73", "Zr2 | 0.86 0.90 2.52 | -0.02 -0.02 -0.01 | 0.00 0.04 | 2.74 2.71", "Zr3 | -1.75 -1.34 -2.35 | 0.02 0.00 0.00 | 0.00 0.03 | 2.74 2.73", "Zr4 | 0.89 -4.07 -2.47 | -0.02 0.03 0.03 | 0.00 0.02 | 2.73 2.72", "Zr5 | -1.79 -1.38 2.53 | 0.02 0.01 0.00 | 0.00 0.02 | 2.73 2.72", "O12 | -0.40 -0.40 3.82 | 0.00 0.00 0.06 | 0.00 0.00 | -1.39 -1.39"]}, "curves_in_HSE06": {"columns": "x | Q in u½Å | the cell's energy in eV above its own minimum, of Si_Hf–Ta_Hf(-1) | of Si_Hf–Ta_Hf(-2). Brackets mark a point that the curve leaves out, as one charge's electrons are changing their state there or before it, and a dash one that wasn't obtained.", "points": ["-2.09 | -2.94 | 2.609 | –", "-1.55 | -2.18 | 1.408 | –", "-1.03 | -1.44 | 0.606 | –", "-0.50 | -0.71 | 0.143 | (0.751)", "0.00 | 0.00 | 0.000 | 0.440", "0.25 | 0.35 | 0.035 | 0.263", "0.50 | 0.70 | 0.139 | 0.121", "0.75 | 1.06 | 0.310 | 0.031", "1.00 | 1.41 | 0.550 | 0.000", "1.53 | 2.16 | 1.284 | 0.150", "2.06 | 2.90 | 2.313 | 0.610", "2.59 | 3.64 | 3.641 | 1.411", "3.13 | 4.41 | (5.260) | 2.615"]}, "host_crystal": {"primitive_cell_Å": ["0.0000 5.0511 0.0000", "-0.0077 0.0000 5.0781", "5.2654 0.0000 -0.0080"], "supercell_matrix": [[-2, 1, -1], [1, -2, -1], [-1, -2, 1]], "nearest_image_Å": 12.5, "means_over_directions_in_r²SCAN": {"optical_permittivity": 4.88, "static_permittivity": 23.6, "mean_longitudinal_optical_phonon_meV": 83}, "masses_of_one_band_and_valley_in_HSE06": {"electron": {"density_of_states": 1.8, "harmonic_mean": 1.8}, "hole": {"density_of_states": 2.5, "harmonic_mean": 1.7}}}, "run_times": ["HSE06 relaxation and search for lower electronic states in our DFT code, 3 runs (144 atoms): 32 to 43 s each on one H100.", "HSE06 in our DFT code: both charges' relaxations, the points of both curves, and the searches for lower electronic states (144 atoms): 244 s on one H100.", "HSE06 relaxation of the perfect supercell, and band edges in the primitive cell, in our DFT code (144 atoms): 24 s on one H200.", "HSE06 electron–phonon couplings with the band edges in our DFT code (144 atoms): 149 s on one H100.", "DD-r²SCAN in our DFT code: both charges' relaxations, the points of both curves, and the searches for lower electronic states (144 atoms): 392 s on one H100.", "DD-r²SCAN relaxation of the perfect supercell, and band edges in the primitive cell, in our DFT code (144 atoms): 24 s on one H200.", "HISS in our DFT code: both charges' relaxations, the points of both curves, and the searches for lower electronic states (144 atoms): 330 s on one H100.", "HISS relaxation of the perfect supercell, and band edges in the primitive cell, in our DFT code (144 atoms): 34 s on one H200.", "r²SCAN in our DFT code: both charges' relaxations, the points of both curves, and the searches for lower electronic states (144 atoms): 1,734 s on 32 vCPUs (AMD EPYC 9755).", "r²SCAN relaxation of the perfect supercell, and band edges in the primitive cell, in our DFT code (144 atoms): 17 s on 32 vCPUs (AMD EPYC)."]}